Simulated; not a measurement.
{"formula": "SmFeSi", "space_group": "P4/nmm", "property": "plasma frequency and Fermi velocity", "method": {"name": "r²SCAN", "program": "Our DFT code and BoltzTraP2 26.3.1", "known_error": "In our tests on 28 metals, its plasma frequencies missed the measured ones by 13% in the median and were mostly too high, most of all in the magnets Fe and FeSn, at 1.7 and 2.6 times the measured."}, "notes": ["BoltzTraP2 interpolated the bands from 1071 irreducible k-points. The sums over the Fermi surface are at 300 K, without spin–orbit coupling. The plasma frequency is Drude's, unscreened. All electrons are taken to have one mean free path λ, which isn't calculated. Correlations that make electrons heavier are left out.", "These are the figures of the magnetic order that is given, and can change much with that order.", "The remaining notes are on the crystal's structure and ground state.", "Sm is calculated as trivalent, with its 4f electrons held in the core, so their moment and levels are left out. Its PAW file is pslibrary's, regenerated with an added f projector that was set by agreement with VASP.", "r²SCAN puts the magnetic metals Cr, Fe and Co too low in energy beside many of their compounds, so one that has been made can seem unstable, most of all where that element is among its competing phases.", "r²SCAN can give a metal moments that are too large, or that the real one lacks, and can choose the wrong order."], "caution": "The crystal's structure or ground state is in some doubt; see the notes after the results.", "structure": {"origin_choice": 2, "cell": {"a": 4.124, "c": 6.71}, "sites": [["Sm", "2c", 0.25, 0.25, 0.3228], ["Fe", "2a", 0.75, 0.25, 0], ["Si", "2c", 0.25, 0.25, 0.8117]], "relaxed_in": "r²SCAN", "starting_structure": "a calculated one from the Materials Project"}, "values": {"plasma_frequency_eV": 1.83, "rms_fermi_velocity_1e5_m_per_s": 1.95, "resistivity_times_mean_free_path_1e-16_ohm_m2": 32.8, "lowest_plasma_frequency_eV": 1.72, "highest_plasma_frequency_eV": 2.04, "resistivity_times_mean_free_path_along_best_axis_1e-16_ohm_m2": 28.2, "resistivity_times_mean_free_path_along_worst_axis_1e-16_ohm_m2": 35.6}, "ground_state": {"method": "r²SCAN", "program": "our DFT code", "energy_above_hull_meV_per_atom": 62, "magnetic_order_without_4f_moments": "antiferromagnetic"}, "notes_on_the_results": {"notes": ["The plasma frequency is 1.72 eV in the ab plane and 2.04 along c, with a root mean square of 1.83. On their own k-mesh, these sums have 0.64 states per eV and atom at the Fermi level.", "The resistivity times λ is 35.6 × 10⁻¹⁶ Ω m² in the ab plane and 28.2 along c, with a harmonic mean of 32.8.", "The remaining notes are on the crystal's structure and ground state.", "In its magnetic order, a distortion strains the crystal by up to 0.7%, which is averaged out in the structure that is given."]}, "run_times": {"this_property": ["Our DFT code, r²SCAN single point with band energies, 8 runs (12 atoms, 360 k-points, spin-polarised): from 27 s (bands at 72 k-points) to 57 s (bands at 536 k-points) on 16 vCPUs (AMD EPYC), summing to 5.7 min.", "BoltzTraP2, band interpolation and Boltzmann transport, 4 runs (12 atoms, 16 bands): from 4 s (72 irreducible k-points) to 9 s (1,071 irreducible k-points) on 4 vCPUs (AMD EPYC), summing to 24 s.", "Together these used 93 vCPU-minutes."]}}